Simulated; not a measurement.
{"formula": "Ge3SiO8", "space_group": "P3_221", "property": "surface energy and band edges", "of": {"face": "(2 0 -2 1)", "termination": "O, with 3 O at 0.15 Å beneath it as cut"}, "method": {"name": "r²SCAN on a slab, with HSE06 for the band edges that are marked so", "program": "dft", "known_error": "In our tests on ten faces, ionisation energies were on average 0.4 eV off in HSE06 and 0.8 in r²SCAN, and up to 1.1 and 1.7 too low (MgO), and seven faces' affinities 0.3 and 0.4 eV off on average, and up to 0.9 and 1.2; the surface energy is untested."}, "notes": ["The cut parts groups that share a corner in the crystal, and leaves the bridging O on only one of them. Such a face may bond again in a way that wasn't found, and lie much lower.", "The band edges are the crystal's own, and leave out the face's states in the gap.", "The cut breaks 4.3 Ge–O (1.74 to 1.75 Å) and 1.4 Si–O (1.63 Å) bonds per nm², for the two new faces together.", "The slab is bare and stoichiometric. A learned potential (PET-OMat) chose its cut and starting positions, from which r²SCAN relaxed it, with its middle held. A reconstruction may have been missed.", "The remaining notes are on the crystal's structure and ground state.", "The gap in r²SCAN is typically 20 to 30% too narrow, by our tests."], "caution": "Some of these results are doubtful; see the notes after them.", "structure": {"cell": {"a": 9.944, "c": 5.6}, "sites": [["Ge", "3a", 0.2703, 0, "2/3"], ["Ge", "6c", 0.2274, 0.73, 0.0142], ["Si", "3a", 0.7774, 0, "2/3"], ["O", "6c", 0.0523, 0.7101, 0.109], ["O", "6c", 0.0579, 0.1987, 0.0944], ["O", "6c", 0.1476, 0.4494, 0.4339], ["O", "6c", 0.1943, 0.5485, 0.9233]], "relaxed_in": "r²SCAN", "starting_structure": "an ordered model of a disordered alloy, made by putting other elements into a structure from the Materials Project or the Crystallography Open Database and relaxing it with the learned potential PET-OMat", "slab": {"atoms": 180, "thickness_A": 17.1, "surface_cell": {"a": 9.94, "b": 14.98, "gamma": 70.6}}}, "values": {"surface_energy_J_per_m2": 1.22, "ionisation_energy_eV": 9.59, "electron_affinity_eV": 4.98, "ionisation_energy_hse06_eV": 10.48, "electron_affinity_hse06_eV": 4.63, "gap_at_face_eV": 2.7, "filled_surface_states_above_valence_top_eV": 1.66, "empty_surface_states_below_conduction_bottom_eV": 0.24, "tensile_surface_stress_averaged_over_directions_N_per_m": 1.7, "outer_atoms_move_out_from_slab_middle_A": {"O": -0.43}}, "ground_state": {"method": "r²SCAN", "program": "dft", "energy_above_hull_meV_per_atom": 51, "magnetic_order": "none"}, "notes_on_the_results": {"notes": ["Relaxing forms new Ge–O bonds of 1.84 Å in place of severed ones.", "It moves O atoms by up to 1.8 Å, so the values are of a face that has rearranged, and may no longer end as it was cut.", "The surface energy isn't converged with thickness: a thinner slab gives 1.31 J/m².", "The face's states suggest that broken Ge–O and Si–O bonds are left dangling, and a face that rebonds can have a far lower energy and other band edges.", "The surface stress isn't converged with thickness: a thinner slab gives 1.2 N/m.", "Another cut of this face, which the learned potential puts about as low or lower, wasn't calculated to the end or failed a check."]}, "run_times": {"this_property": ["The learned potential PET-OMat, first guess at the structure, which DFT may not use (36 atoms): 11 s on 4 vCPUs (AMD EPYC).", "The learned potential PET-OMat, screening and relaxations of candidate slabs, 4 runs: from 2.5 min (at most 128 atoms, 1 face) to 14 min (at most 200 atoms, 5 faces) on 16 vCPUs, summing to 28 min.", "r²SCAN single point, 7 runs: from 24 s (108 atoms, 2 k-points, cell with vacuum) to 13 min (180 atoms, 24 k-points, cell with vacuum) on 16 vCPUs (AMD EPYC), summing to 24 min.", "r²SCAN single point, 5 runs: from 20 s (36 atoms, 36 k-points) to 2.8 min (36 atoms, 72 k-points) on 4 vCPUs, summing to 7.1 min.", "r²SCAN relaxation in a fixed cell, 4 runs (cell with vacuum): from 38 s (72 atoms, 4 k-points, 6 steps) to 2.8 min (180 atoms, 4 k-points, 8 steps) on 16 vCPUs (AMD EPYC), summing to 6.5 min.", "r²SCAN single point with band energies (180 atoms, 9 k-points, bands at 10 k-points, cell with vacuum): 5.8 min on 16 vCPUs (AMD EPYC).", "r²SCAN single point with band energies, 2 runs (36 atoms, bands at 1 k-point): 16 s (16 k-points) and 19 s (18 k-points) on 4 vCPUs (AMD EPYC).", "HSE06 single point with band energies (36 atoms, 16 k-points, bands at 1 k-point): 60 s on 16 vCPUs (AMD EPYC).", "HSE06 single point (108 atoms, 2 k-points, cell with vacuum): 69 min on 16 vCPUs (AMD EPYC).", "Together these used 36 vCPU-hours.", "These runs were for 4 cuts of its faces together."]}}